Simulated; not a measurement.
{"step": "SiH2Cl2* → SiHCl2* + H*", "covered_by": "CO*, 12 in the cell, or 9.6 a nm²", "face": "tetragonal WSi₂(112)", "about": "Part of a network of reactions for the thermal atomic layer deposition of WSi2 on itself. The slab was cut from the crystal at rev-vdW-DF2's lattice (a = 3.226, c = 7.858 Å), and is 8.4 Å thick, with its lowest 57% of atoms held and Si outermost. In rev-vdW-DF2 it had the lowest surface energy of 19 endings of 9 low-index faces that aren't polar, each in its smallest cell, at chemical potentials midway between those of the film's equilibria with its two neighbouring solids. In rev-vdW-DF2's tests of this slab with Cl, CO and an adatom, a finer k-mesh than the energies' moved an energy of adsorption by up to 0.005 eV (0.3%), a wider cell (where the site was the same) by 0.04 eV (2.4%), and more held layers by 0.09 eV (5.5%), where the percentages are of those energies' mean size. Its outer atoms shift off their symmetric places, in patterns that lie within 0.02 eV a cell of one another. The film is taken to be this form of the crystal, though it may grow in another, or be amorphous.", "method": "Plane-wave PAW DFT in our DFT code. rev-vdW-DF2 made the structures and vibrations, from starts that learned potentials proposed, and r²SCAN+rVV10, optB88-vdW and RPBE are single points on those structures. optB88-vdW is close kin to rev-vdW-DF2, so their agreement shows little. RPBE has no dispersion, so it binds large fragments too weakly, to the slab and to each other. A star marks what is adsorbed. Energies are electronic, with no zero-point energy unless they say so. PET-MAD ran with D3 dispersion. The slab is W24Si60, with its lowest 48 atoms held, in a cell of 1.24 nm² by 27.5 Å, with a dipole correction. Its k-mesh is 2×2 shifted for structures and 3×3 for energies, which are extrapolated from a Gaussian smearing of 0.2 eV. Each energy had a search for lower electronic states. rev-vdW-DF2's also tested for a magnet, and the other methods have spin only where it found one. In a bond or a structure the slab's atoms are marked (s) and the layer's (l), and z is from the slab's highest atom under the layer alone. Atoms count as bonded within 1.22 times the sum of their covalent radii plus 0.1 Å, and hollows of different stacking aren't told apart. Wavenumbers are with the slab held still, so by the reduced mass the stretch of a bond to one of its atoms is too low, by up to about half where that atom is much the lighter. The layer is held still too, so the stretch of a heavy atom's bond to one of its light atoms can be several times too low. The layer's copies are spectators, and whatever the equation names is added to them. Every structure has that same count, which stay whole on the slab but are arranged anew, and its energy is taken against the layer alone, as its own search arranged it, which needn't be the lowest way. What is added can squeeze the spectators into the rest of a small cell, which can cost more than on a wide face at this coverage. Only a metal atom that is added, bare or in a complex, may bond to spectators, and not if one of its ligands is their like. Any other bond to one counts as another species, and so as another step. Whether such a layer would form, or last at a process's temperature, isn't tested here. Each reactant and product is at its lowest found, in a cell of its own with the whole layer. But SiH2Cl2* was sought by landing the free molecule, so a lower form may lie behind a barrier. A path may pass through such a form, and the values still count from the given one.", "the_layer_alone_in_rev-vdW-DF2": {"copies_by_their_bonds": {"C to 2 Si": 5, "C to 1 W": 3, "C to 1 Si and 1 W": 3, "C to 1 Si": 1}, "it_rebuilds_the_face": "It moves atoms of the slab by up to about 1.7 Å."}, "search": "The learned potential PET-MAD began 18 scans and 40 guesses with the bonds half made, tried tops in 112 further arrangements of the spectators, and refined the lowest. DFT tried 2 of its lowest paths, and a lower one may exist. Moves between sites, of the spectators too, are taken to be faster than the step.", "known_errors": ["Against 15 barriers of small molecules on Ru, Rh, Ir and NiAl, derived from measurements (three are those of functionals that match molecular beams, one of them RPBE), the mean absolute error was 0.41 eV (46% of the mean size) in rev-vdW-DF2, 0.50 (55%) in r²SCAN+rVV10, 0.35 (39%) in optB88-vdW and 0.16 (18%) in RPBE. On average rev-vdW-DF2 put the 7 from the gas 0.56 eV (77%) too low, the 5 splittings on the surface 0.29 eV (31%) too low and the 3 recombinations 0.28 eV (22%) too high. In rev-vdW-DF2, 29 differences between them of over 0.2 eV (0.87 on average) were 58% off, and 86% had the right sign. So rev-vdW-DF2 missed our pass mark (0.2 eV and 25%, with differences under 50% off and 85% right in sign). RPBE met it. Trends between faces are barely tested. No measured case had a halogen, a precursor or a large ligand, or was on Mo or a silicide.", "That check is of clean faces. Among spectators only two values were checked, water's binding among O on Ru and CO's barrier to burning among O on Rh (with 0.44 of a layer, against the measured 0.5), and the mean absolute error was 0.18 eV (20% of the mean size) in rev-vdW-DF2, 0.33 (37%) in r²SCAN+rVV10, 0.18 (21%) in optB88-vdW and 0.27 (30%) in RPBE. These are too few for a pass.", "A lower arrangement may exist. A fragment that is no step's reactant has seldom had such a start.", "Of 161 random states and tops on covered faces, a search twice as long from another seed found one lower by over 0.1 eV for 29 (18%), by 1.12 eV at most, and only a higher one for 25. It found one for 1 of the 2 that had none.", "In 14 random cases with no spin in the narrower cells, VASP's r²SCAN+rVV10 gave the saddles' heights over their two ends within 0.008 eV of this program's on average (1.0% of their mean size), and 0.04 eV at worst."], "outcome": "On the lowest proposed path DFT couldn't converge this step's saddle, so the barrier is only an estimate, which may be too high or too low. The top is no stationary point: DFT relaxed it with its reacting coordinates held where PET-MAD's path was highest, and with springs on any other bond within the adsorbate that was about to part. ", "top_above_the_reactants_eV": {"clean": {"rev-vdW-DF2": 0.25, "r²SCAN+rVV10": 0.3, "optB88-vdW": 0.33, "RPBE": 0.31}}, "top_above_the_free_molecule_eV": {"clean": {"rev-vdW-DF2": -0.13, "r²SCAN+rVV10": -0.09, "optB88-vdW": -0.13, "RPBE": 0.49}}, "in_rev-vdW-DF2": {"apart": {"SiH2Cl2*": "it lies clear of the slab", "SiHCl2*": "Si to 1 Si", "H*": "H to 1 Si"}, "at_the_top": {"bonds_to_the_slab_Å": {"Si2–Si(s)": [2.53], "H4–Si(s)": [1.57]}, "own_bonds_Å": {"Cl1–Si2": 2.05, "Si2–H3": 1.48, "Si2–H4": 1.8, "Si2–Cl5": 2.06}, "bader_charge_e": -0.29, "bader_charges_e": {"Si2": 2.3, "H3": -0.57, "H4": -0.64}, "work_function_eV": {"the_layer_alone": 6.14, "with_it": 5.87}, "wavenumbers_cm-1": "62i 58 82 91 109 141 180 458 552 587 694 767 858 1658 2195", "to_the_nearest_spectators_Å": ["H4–O(l) 2.06", "Si2–O(l) 2.85", "Cl5–O(l) 2.88"], "structure_Å": "Cl1 0.00 0.00 2.25; Si2 1.89 0.76 2.01; H3 2.74 0.17 3.07; H4 2.75 -0.42 0.97; Cl5 1.87 2.81 2.28; Si(s) 2.48 0.30 -0.40; O(l) 4.45 -1.46 1.50; O(l) 4.63 1.42 1.55; O(l) 0.68 5.31 1.53"}}, "notes": ["The two faces' tops are bound in unlike ways, so their difference includes a change of path.", "In RPBE the reactant lies above the free molecule at this structure, so barriers and rates from that state mean little there."], "doubts": ["Some of these results are doubtful; see the notes after them."], "notes_on_the_results": {"doubts": ["SiH2Cl2*, with the layer, moves an atom of the slab by about 1.79 Å, so it doesn't simply lie on the face as that was cut.", "H*, with the layer, moves an atom of the slab by about 1.58 Å, so it doesn't simply lie on the face as that was cut.", "The top, with the layer, moves an atom of the slab by about 2.14 Å, so it doesn't simply lie on the face as that was cut.", "The layer itself may not last. In rev-vdW-DF2 a structure of it in which one of the slab's atoms left its site lay 1.03 eV lower, and was set aside."]}, "run_times": ["a search for a fragment's layers with the learned potential PET-MAD (140 atoms): 8,206 s on 16 vCPUs (AMD EPYC).", "anneals by molecular dynamics, and relaxations with a learned potential, and not DFT (108 atoms): 87 s on one shared H100.", "relaxations with a learned potential, and not DFT (108 atoms): 2 s on one shared H100.", "rev-vdW-DF2 relaxation of a slab in our DFT code, 5 runs (108 atoms): 245 to 421 s each on 16 vCPUs (AMD EPYC, Intel Xeon).", "rev-vdW-DF2 single point on a slab in our DFT code, with a search for lower electronic states, 6 runs (108 to 113 atoms): 23 to 395 s each on 16 vCPUs (AMD EPYC, Intel Xeon).", "a search for a fragment's poses with the learned potential PET-MAD (89 atoms): 483 s on 16 vCPUs (AMD EPYC).", "a search for a step's saddles with the learned potential PET-MAD, 2 runs (89 to 113 atoms): 597 to 2,577 s each on 16 vCPUs (AMD EPYC).", "a search for a fragment's poses among spectators with the learned potential PET-MAD (113 atoms): 961 s on 16 vCPUs (Intel Xeon).", "rev-vdW-DF2 search for a saddle and its ends in our DFT code, with the learned potential PET-MAD choosing the steps (113 atoms): 3,086 s on 16 vCPUs (AMD EPYC).", "r²SCAN+rVV10 single point on a slab in our DFT code, with a search for lower electronic states, 3 runs (108 to 113 atoms): 224 to 241 s each on 16 vCPUs (Intel Xeon).", "optB88-vdW single point on a slab in our DFT code, with a search for lower electronic states, 3 runs (108 to 113 atoms): 69 to 97 s each on 16 vCPUs (Intel Xeon).", "RPBE single point on a slab in our DFT code, with a search for lower electronic states, 3 runs (108 to 113 atoms): 48 to 63 s each on 16 vCPUs (AMD EPYC, Intel Xeon).", "rev-vdW-DF2 force constants of an adsorbate by finite differences in our DFT code (113 atoms): 793 s on 16 vCPUs (Intel Xeon)."]}